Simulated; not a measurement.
{"formula": "Gd2W4O15", "space_group": "P-1", "property": "surface energy and band edges", "of": {"face": "(0 1 0)", "terminations": ["O, with O at 1.31 Å, GdO at 1.44 Å, W at 1.55 Å and O at 2.06 Å beneath it as cut", "O, with O at 1.05 Å, O at 1.27 Å, W at 1.50 Å, O at 1.59 Å, 2 O at 1.76 Å and W at 2.24 Å beneath it as cut"]}, "method": {"name": "r²SCAN on a slab", "program": "dft"}, "notes": ["The cut isn't flat, but goes round some atoms.", "The cut breaks 8.3 Gd–O (2.27 to 2.64 Å) and 2.4 W–O (2.56 Å) bonds per nm², for the two new faces together.", "The slab's two sides differ, so its energy and stress are their means, and any pair of numbers is in the order of the terminations.", "The slab is bare and stoichiometric. A learned potential (PET-OMat, with Tb for Gd) chose its cut.", "The values leave out spin–orbit coupling.", "The remaining notes are on the crystal's structure and ground state.", "In a wide-gap oxide of Ti, V, Nb, Ta, Mo or W, the gap in r²SCAN is typically 0 to 15% below the measured edge of absorption, by our tests.", "r²SCAN can choose the wrong magnetic order, or give one to a crystal that really has none."], "caution": "Some of these results are doubtful; see the notes after them.", "values": {"mean_surface_energy_J_per_m2": null, "ionisation_energy_eV": null, "electron_affinity_eV": null}, "structure": {"cell": {"a": 7.188, "b": 7.486, "c": 11.753, "alpha": 89.46, "beta": 83.36, "gamma": 83.78}, "sites": [["Gd", "2i", 0.1732, 0.0963, 0.2213], ["Gd", "2i", 0.2582, 0.5868, 0.78], ["W", "2i", 0.0666, 0.7662, 0.4811], ["W", "2i", 0.2206, 0.5816, 0.1274], ["W", "2i", 0.2715, 0.0813, 0.872], ["W", "2i", 0.4101, 0.3328, 0.4586], ["O", "2i", 0.0729, 0.4106, 0.181], ["O", "2i", 0.0882, 0.7338, 0.6296], ["O", "2i", 0.1164, 0.9684, 0.4054], ["O", "2i", 0.155, 0.9031, 0.8167], ["O", "2i", 0.1473, 0.7973, 0.1876], ["O", "2i", 0.1744, 0.2711, 0.5424], ["O", "2i", 0.1983, 0.1131, 0.0195], ["O", "2i", 0.1987, 0.578, 0.4135], ["O", "2i", 0.213, 0.6013, 0.9787], ["O", "2i", 0.2279, 0.2897, 0.8011], ["O", "2i", 0.3737, 0.2452, 0.324], ["O", "2i", 0.4202, 0.5021, 0.5998], ["O", "2i", 0.453, 0.5098, 0.1538], ["O", "2i", 0.4251, 0.827, 0.496], ["O", "2i", 0.4851, -0.0125, 0.1493]], "relaxed_in": "r²SCAN", "starting_structure": "a calculated one from the Materials Project", "slab": {"atoms": 126, "thickness_A": 22.3, "surface_cell": {"a": 7.19, "b": 11.75, "gamma": 96.6}}}, "ground_state": {"method": "r²SCAN", "program": "dft", "energy_above_hull_meV_per_atom": 29, "magnetic_order": "antiferromagnetic", "kind_of_order_is_decided_in_this_method": false}, "notes_on_the_results": {"notes": ["As cut, the slab has an electric field inside, from a polar cut or from charge that passes between its sides, and it wasn't relaxed. Another termination of this face needn't have one. Such a field tilts a slab's levels, and makes its energy depend on its thickness. So its figures are unreliable, and none is given as a value.", "The remaining notes are on the crystal's structure and ground state.", "The crystal's relaxation moved far from the starting structure.", "The magnetic order is undecided, since the lowest states are too close to rank with confidence."], "on_the_method": {"known_error": "None applies, since it gives no value."}}, "run_times": {"this_property": ["The learned potential PET-OMat, first guess at the structure, which DFT may not use (42 atoms): 17 s on 4 vCPUs (AMD EPYC).", "The learned potential PET-OMat, screening and relaxations of candidate slabs, 4 runs: from 4.0 min (at most 96 atoms, 1 face) to 21 min (at most 200 atoms, 7 faces) on 16 vCPUs, summing to 43 min.", "r²SCAN relaxation in a fixed cell, 5 runs (spin-polarised, cell with vacuum): from 2.8 min (42 atoms, 9 k-points, 9 steps) to 13 min (84 atoms, 6 k-points, 18 steps) on 16 vCPUs (Intel Xeon), summing to 42 min.", "r²SCAN single point, 12 runs (spin-polarised): from 23 s (42 atoms, 4 k-points, cell with vacuum) to 6.6 min (42 atoms, 360 k-points) on 16 vCPUs, summing to 27 min.", "r²SCAN single point (126 atoms, 40 k-points, spin-polarised, cell with vacuum): 30 min on 32 vCPUs (Intel Xeon).", "r²SCAN single point with band energies, 4 runs (spin-polarised): from 34 s (42 atoms, 12 k-points, bands at 1 k-point) to 11 min (126 atoms, 6 k-points, bands at 17 k-points, cell with vacuum) on 16 vCPUs, summing to 15 min.", "HSE06 single point with band energies (42 atoms, 12 k-points, bands at 6 k-points, spin-polarised): 3.6 min on 32 vCPUs (Intel Xeon).", "HSE06 single point, 2 runs (4 k-points, spin-polarised, cell with vacuum): 5.2 min (42 atoms) and 11 min (84 atoms) on 16 vCPUs (Intel Xeon).", "Together these used 56 vCPU-hours.", "These runs were for 4 cuts of its faces together."]}}